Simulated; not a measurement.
{"material": "amorphous La₀.₆Be₀.₄O₁.₃ on GaN", "family": "amorphous insulators on GaN and silicon carbide", "design": {"channel": "GaN", "host": "La", "guest": "Be", "share": 0.4, "nitrogen": 0}, "what": "one periodic stack of amorphous La₀.₆Be₀.₄O₁.₃ and GaN(0001), with two interfaces", "formula": "Be20Ga120La30H18N120O74", "method": "Quenched from the melt with the learned potential PET-MAD, and partly relaxed in r²SCAN with the channel's inner planes held. The barriers use this stack's line-up, HSE06 edges for the channel, and dielectric-dependent PBE0 edges for the vibrating glass. The channel is two mirrored halves, whose backs are capped with hydrogen and face each other across a gap.", "check_against_measurements": {"summary": "Barriers for holes were compared with 18 photoemission values from three groups, mostly of simple oxides on GaN. A change of insulator within one group's values was 0.63 eV off, against 1.03 eV for predicting no change, but among the metal oxides alone it was hardly better than predicting no change. Barriers for electrons failed the same check (1.6 eV off, no better than no change), and oxynitrides, the interface's own dipole and the other properties are unchecked.", "properties": {"barrier for holes": {"bar": "missed, with an error in a change of 0.63 eV, where 0.5 was allowed and predicting no change gives 1.03", "least_change_taken_as_resolved": "0.65 eV"}}, "failed": {"barrier for electrons": "an error in a change of 1.63 eV, against a bar of 0.50 and 1.60 for predicting no change"}}, "known_limit": "Against 12 measured cases on GaN and SiC, ten of this method's conduction edges were within about 0.8 eV, as often high as low. MgO's was about 3 eV too low, and that of an oxide of Al and Ti 1.5 eV too high. So a change in the barrier for electrons between insulators was no better than predicting none.", "caveats": ["By our own rule, a cell is partly crystallised if its cations' strongest Bragg peak is over half a perfect crystal's. Glassy ones have 0.15 to 0.4 of it, and some lie between.", "The hybrid's gaps of these glasses can miss those of real films by about 2 eV either way. Silica's is 9.9 eV against a measured 8.9 (Afanas'ev and Stesmans, 2000), and MgO's barriers on GaN are 2.3 eV for holes and 0.1 for electrons, against a measured 1.2 and 2.8 (Supardan and colleagues, 2019)."], "against_photoemission": "This very pair wasn't compared. In the check's La₂O₃ on GaN, the barrier for holes is 0.97 eV below one group's measured value. This design may miss by another amount.", "quench_ps": 14.1, "partly_crystallised": false, "strongest_bragg_peak_of_the_cations": 0.162, "barriers_ev": {"electrons": 1.627, "holes": 0.966}, "r2scan_gap_at_one_k_point_ev": 2.28, "largest_force_left_ev_angstrom": 0.419, "structure_from_learned_potential": {"lattice_angstrom": [[9.567, 5.524, 0.0], [-9.567, 5.524, 0.0], [0.0, 0.0, 47.221]], "sites_fractional": [["Ga", 0.0004, 0.5014, 0.5939], ["Ga", 0.166, 0.8277, 0.5944], ["Ga", 0.0054, 0.9976, 0.5954], ["Ga", 0.1678, 0.3321, 0.5929], ["Ga", 0.3321, 0.6629, 0.5945], ["Ga", 0.3343, 0.1585, 0.5944], ["Ga", 0.4932, 0.4955, 0.5939], ["Ga", 0.6656, 0.8356, 0.5935], ["Ga", 0.5023, 0.9975, 0.5921], ["Ga", 0.664, 0.3297, 0.5919], ["Ga", 0.8357, 0.6647, 0.5927], ["Ga", 0.8391, 0.1694, 0.5947], ["N", 0.1676, 0.6649, 0.5804], ["N", 0.3326, 0.9937, 0.5801], ["N", 0.1698, 0.1648, 0.581], ["N", 0.3318, 0.4985, 0.5795], ["N", 0.4973, 0.8288, 0.5799], ["N", 0.4957, 0.33, 0.5806], ["N", 0.6651, 0.6647, 0.582], ["N", 0.8386, 0.0008, 0.5819], ["N", 0.6712, 0.1647, 0.5798], ["N", 0.8312, 0.4966, 0.5797], ["N", 0.0017, 0.832, 0.5802], ["N", 0.0022, 0.3357, 0.5803], ["Ga", 0.1671, 0.6666, 0.5392], ["Ga", 0.3328, 0.999, 0.5389], ["Ga", 0.1672, 0.1663, 0.5394], ["Ga", 0.3331, 0.5001, 0.5388], ["Ga", 0.4991, 0.8322, 0.5388], ["Ga", 0.4989, 0.3329, 0.5391], ["Ga", 0.6663, 0.6662, 0.5396], ["Ga", 0.8347, 0.0006, 0.5397], ["Ga", 0.6678, 0.1663, 0.5388], ["Ga", 0.8335, 0.4996, 0.5387], ["Ga", 0.0007, 0.8337, 0.5391], ["Ga", 0.0002, 0.3339, 0.5391], ["N", 0.0, 0.5, 0.5256], ["N", 0.1667, 0.8333, 0.5256], ["N", 0.0, 0.0, 0.5256], ["N", 0.1667, 0.3333, 0.5256], ["N", 0.3333, 0.6667, 0.5256], ["N", 0.3333, 0.1667, 0.5256], ["N", 0.5, 0.5, 0.5256], ["N", 0.6667, 0.8333, 0.5256], ["N", 0.5, 0.0, 0.5256], ["N", 0.6667, 0.3333, 0.5256], ["N", 0.8333, 0.6667, 0.5256], ["N", 0.8333, 0.1667, 0.5256], ["Ga", 0.0, 0.5, 0.4842], ["Ga", 0.1667, 0.8333, 0.4842], ["Ga", 0.0, 0.0, 0.4842], ["Ga", 0.1667, 0.3333, 0.4842], ["Ga", 0.3333, 0.6667, 0.4842], ["Ga", 0.3333, 0.1667, 0.4842], ["Ga", 0.5, 0.5, 0.4842], ["Ga", 0.6667, 0.8333, 0.4842], ["Ga", 0.5, 0.0, 0.4842], ["Ga", 0.6667, 0.3333, 0.4842], ["Ga", 0.8333, 0.6667, 0.4842], ["Ga", 0.8333, 0.1667, 0.4842], ["N", 0.1667, 0.6667, 0.4706], ["N", 0.3333, 1.0, 0.4706], ["N", 0.1667, 0.1667, 0.4706], ["N", 0.3333, 0.5, 0.4706], ["N", 0.5, 0.8333, 0.4706], ["N", 0.5, 0.3333, 0.4706], ["N", 0.6667, 0.6667, 0.4706], ["N", 0.8333, 1.0, 0.4706], ["N", 0.6667, 0.1667, 0.4706], ["N", 0.8333, 0.5, 0.4706], ["N", 0.0, 0.8333, 0.4706], ["N", 1.0, 0.3333, 0.4706], ["Ga", 0.1667, 0.6667, 0.4292], ["Ga", 0.3333, 1.0, 0.4292], ["Ga", 0.1667, 0.1667, 0.4292], ["Ga", 0.3333, 0.5, 0.4292], ["Ga", 0.5, 0.8333, 0.4292], ["Ga", 0.5, 0.3333, 0.4292], ["Ga", 0.6667, 0.6667, 0.4292], ["Ga", 0.8333, 1.0, 0.4292], ["Ga", 0.6667, 0.1667, 0.4292], ["Ga", 0.8333, 0.5, 0.4292], ["Ga", 0.0, 0.8333, 0.4292], ["Ga", 1.0, 0.3333, 0.4292], ["N", 0.0, 0.5, 0.4156], ["N", 0.1667, 0.8333, 0.4156], ["N", 0.0, 0.0, 0.4156], ["N", 0.1667, 0.3333, 0.4156], ["N", 0.3333, 0.6667, 0.4156], ["N", 0.3333, 0.1667, 0.4156], ["N", 0.5, 0.5, 0.4156], ["N", 0.6667, 0.8333, 0.4156], ["N", 0.5, 0.0, 0.4156], ["N", 0.6667, 0.3333, 0.4156], ["N", 0.8333, 0.6667, 0.4156], ["N", 0.8333, 0.1667, 0.4156], ["Ga", 0.0, 0.5, 0.3742], ["Ga", 0.1667, 0.8333, 0.3742], ["Ga", 0.0, 0.0, 0.3742], ["Ga", 0.1667, 0.3333, 0.3742], ["Ga", 0.3333, 0.6667, 0.3742], ["Ga", 0.3333, 0.1667, 0.3742], ["Ga", 0.5, 0.5, 0.3742], ["Ga", 0.6667, 0.8333, 0.3742], ["Ga", 0.5, 0.0, 0.3742], ["Ga", 0.6667, 0.3333, 0.3742], ["Ga", 0.8333, 0.6667, 0.3742], ["Ga", 0.8333, 0.1667, 0.3742], ["N", 0.1667, 0.6667, 0.3606], ["N", 0.3333, 1.0, 0.3606], ["N", 0.1667, 0.1667, 0.3606], ["N", 0.3333, 0.5, 0.3606], ["N", 0.5, 0.8333, 0.3606], ["N", 0.5, 0.3333, 0.3606], ["N", 0.6667, 0.6667, 0.3606], ["N", 0.8333, 1.0, 0.3606], ["N", 0.6667, 0.1667, 0.3606], ["N", 0.8333, 0.5, 0.3606], ["N", 0.0, 0.8333, 0.3606], ["N", 1.0, 0.3333, 0.3606], ["H", 0.3333, 1.0, 0.339], ["H", 0.1667, 0.1667, 0.339], ["H", 0.3333, 0.5, 0.339], ["H", 0.5, 0.8333, 0.339], ["H", 0.6667, 0.6667, 0.339], ["H", 0.6667, 0.1667, 0.339], ["H", 0.8333, 0.5, 0.339], ["H", 0.0, 0.8333, 0.339], ["H", 1.0, 0.3333, 0.339], ["Ga", 0.0052, 0.4965, 0.9985], ["Ga", 0.1646, 0.8286, 0.9992], ["Ga", 0.0021, 0.998, 0.9991], ["Ga", 0.1608, 0.3223, 0.004], ["Ga", 0.3351, 0.672, 0.9996], ["Ga", 0.3291, 0.1619, 0.0019], ["Ga", 0.4971, 0.4957, 0.9978], ["Ga", 0.6692, 0.8336, 0.9976], ["Ga", 0.5017, 0.9999, 0.0094], ["Ga", 0.6647, 0.331, 0.9994], ["Ga", 0.8326, 0.6613, 0.9978], ["Ga", 0.8353, 0.1691, 0.0022], ["N", 0.168, 0.6668, 0.0136], ["N", 0.3318, 0.9957, 0.0142], ["N", 0.1651, 0.1585, 0.0162], ["N", 0.3315, 0.4999, 0.0124], ["N", 0.5043, 0.8331, 0.0139], ["N", 0.4976, 0.3306, 0.0131], ["N", 0.6652, 0.6641, 0.0117], ["N", 0.8343, 0.9986, 0.0129], ["N", 0.6667, 0.1674, 0.0154], ["N", 0.8345, 0.4955, 0.0122], ["N", 0.9981, 0.829, 0.0125], ["N", 0.9998, 0.333, 0.0153], ["Ga", 0.1666, 0.6665, 0.0547], ["Ga", 0.3306, 0.9992, 0.0562], ["Ga", 0.1657, 0.1649, 0.0563], ["Ga", 0.334, 0.5004, 0.0545], ["Ga", 0.5009, 0.8308, 0.056], ["Ga", 0.5001, 0.3338, 0.0547], ["Ga", 0.6669, 0.6661, 0.0538], ["Ga", 0.8338, 0.9992, 0.0545], ["Ga", 0.6689, 0.1693, 0.0566], ["Ga", 0.8343, 0.5001, 0.054], ["Ga", 0.9992, 0.8326, 0.0542], ["Ga", 0.0, 0.3343, 0.0559], ["N", 0.0, 0.5, 0.0686], ["N", 0.1667, 0.8333, 0.0686], ["N", 0.0, 0.0, 0.0686], ["N", 0.1667, 0.3333, 0.0686], ["N", 0.3333, 0.6667, 0.0686], ["N", 0.3333, 0.1667, 0.0686], ["N", 0.5, 0.5, 0.0686], ["N", 0.6667, 0.8333, 0.0686], ["N", 0.5, 0.0, 0.0686], ["N", 0.6667, 0.3333, 0.0686], ["N", 0.8333, 0.6667, 0.0686], ["N", 0.8333, 0.1667, 0.0686], ["Ga", 0.0, 0.5, 0.11], ["Ga", 0.1667, 0.8333, 0.11], ["Ga", 0.0, 0.0, 0.11], ["Ga", 0.1667, 0.3333, 0.11], ["Ga", 0.3333, 0.6667, 0.11], ["Ga", 0.3333, 0.1667, 0.11], ["Ga", 0.5, 0.5, 0.11], ["Ga", 0.6667, 0.8333, 0.11], ["Ga", 0.5, 0.0, 0.11], ["Ga", 0.6667, 0.3333, 0.11], ["Ga", 0.8333, 0.6667, 0.11], ["Ga", 0.8333, 0.1667, 0.11], ["N", 0.1667, 0.6667, 0.1236], ["N", 0.3333, 1.0, 0.1236], ["N", 0.1667, 0.1667, 0.1236], ["N", 0.3333, 0.5, 0.1236], ["N", 0.5, 0.8333, 0.1236], ["N", 0.5, 0.3333, 0.1236], ["N", 0.6667, 0.6667, 0.1236], ["N", 0.8333, 1.0, 0.1236], ["N", 0.6667, 0.1667, 0.1236], ["N", 0.8333, 0.5, 0.1236], ["N", 0.0, 0.8333, 0.1236], ["N", 1.0, 0.3333, 0.1236], ["Ga", 0.1667, 0.6667, 0.165], ["Ga", 0.3333, 1.0, 0.165], ["Ga", 0.1667, 0.1667, 0.165], ["Ga", 0.3333, 0.5, 0.165], ["Ga", 0.5, 0.8333, 0.165], ["Ga", 0.5, 0.3333, 0.165], ["Ga", 0.6667, 0.6667, 0.165], ["Ga", 0.8333, 1.0, 0.165], ["Ga", 0.6667, 0.1667, 0.165], ["Ga", 0.8333, 0.5, 0.165], ["Ga", 0.0, 0.8333, 0.165], ["Ga", 1.0, 0.3333, 0.165], ["N", 0.0, 0.5, 0.1786], ["N", 0.1667, 0.8333, 0.1786], ["N", 0.0, 0.0, 0.1786], ["N", 0.1667, 0.3333, 0.1786], ["N", 0.3333, 0.6667, 0.1786], ["N", 0.3333, 0.1667, 0.1786], ["N", 0.5, 0.5, 0.1786], ["N", 0.6667, 0.8333, 0.1786], ["N", 0.5, 0.0, 0.1786], ["N", 0.6667, 0.3333, 0.1786], ["N", 0.8333, 0.6667, 0.1786], ["N", 0.8333, 0.1667, 0.1786], ["Ga", 0.0, 0.5, 0.22], ["Ga", 0.1667, 0.8333, 0.22], ["Ga", 0.0, 0.0, 0.22], ["Ga", 0.1667, 0.3333, 0.22], ["Ga", 0.3333, 0.6667, 0.22], ["Ga", 0.3333, 0.1667, 0.22], ["Ga", 0.5, 0.5, 0.22], ["Ga", 0.6667, 0.8333, 0.22], ["Ga", 0.5, 0.0, 0.22], ["Ga", 0.6667, 0.3333, 0.22], ["Ga", 0.8333, 0.6667, 0.22], ["Ga", 0.8333, 0.1667, 0.22], ["N", 0.1667, 0.6667, 0.2336], ["N", 0.3333, 1.0, 0.2336], ["N", 0.1667, 0.1667, 0.2336], ["N", 0.3333, 0.5, 0.2336], ["N", 0.5, 0.8333, 0.2336], ["N", 0.5, 0.3333, 0.2336], ["N", 0.6667, 0.6667, 0.2336], ["N", 0.8333, 1.0, 0.2336], ["N", 0.6667, 0.1667, 0.2336], ["N", 0.8333, 0.5, 0.2336], ["N", 0.0, 0.8333, 0.2336], ["N", 1.0, 0.3333, 0.2336], ["H", 0.3333, 1.0, 0.2552], ["H", 0.1667, 0.1667, 0.2552], ["H", 0.3333, 0.5, 0.2552], ["H", 0.5, 0.8333, 0.2552], ["H", 0.6667, 0.6667, 0.2552], ["H", 0.6667, 0.1667, 0.2552], ["H", 0.8333, 0.5, 0.2552], ["H", 0.0, 0.8333, 0.2552], ["H", 1.0, 0.3333, 0.2552], ["La", 0.8214, 0.351, 0.6598], ["O", 0.6321, 0.7885, 0.7393], ["O", 0.9015, 0.1358, 0.8841], ["O", 0.1465, 0.9729, 0.6778], ["La", 0.678, 0.6739, 0.6567], ["O", 0.2838, 0.7517, 0.7755], ["O", 0.4215, 0.2046, 0.8302], ["O", 0.1431, 0.2791, 0.9664], ["O", 0.8316, 0.6452, 0.9588], ["O", 0.3625, 0.7021, 0.9609], ["La", 0.2594, 0.475, 0.9421], ["Be", 0.9815, 0.5651, 0.703], ["O", 0.8146, 0.779, 0.821], ["O", 0.8167, 0.1847, 0.9644], ["La", 0.692, 0.136, 0.8784], ["O", 0.0746, 0.2152, 0.8291], ["Be", 0.1048, 0.0964, 0.8234], ["O", 0.4626, 0.4923, 0.6332], ["Be", 0.518, 0.1438, 0.643], ["O", 0.9289, 0.7864, 0.7667], ["O", 0.1673, 0.9454, 0.734], ["O", 0.3667, 0.9475, 0.7012], ["O", 0.4937, 0.4899, 0.898], ["Be", 0.5284, 0.0358, 0.6907], ["O", 0.1818, 0.3775, 0.7276], ["Be", 0.2493, 0.9834, 0.9467], ["O", 0.3344, 0.1809, 0.7095], ["O", 0.5433, 0.9198, 0.8465], ["O", 0.1582, 0.0958, 0.7929], ["O", 0.9371, 0.5756, 0.733], ["La", 0.1757, 0.1763, 0.7435], ["O", 0.5685, 0.9197, 0.6784], ["Be", 0.4525, 0.5692, 0.8727], ["O", 0.2963, 0.474, 0.678], ["La", 0.5487, 0.2471, 0.7326], ["La", 0.0078, 0.6562, 0.8519], ["O", 0.0473, 0.5087, 0.9607], ["O", 0.3263, 0.6776, 0.7209], ["O", 0.9656, 0.6476, 0.6786], ["Be", 0.5385, 0.7994, 0.8704], ["O", 0.0565, 0.0062, 0.6332], ["O", 0.5624, 0.1788, 0.6755], ["O", 0.4265, 0.373, 0.7565], ["Be", 0.1607, 0.1581, 0.9514], ["O", 0.7628, 0.3125, 0.8405], ["O", 0.3204, 0.6369, 0.6334], ["La", 0.8503, 0.9045, 0.8649], ["O", 0.2135, 0.2216, 0.9192], ["O", 0.8489, 0.6669, 0.6318], ["O", 0.5221, 0.0081, 0.6311], ["Be", 0.1884, 0.9752, 0.6442], ["O", 0.6963, 0.3252, 0.7728], ["Be", 0.0288, 0.2543, 0.6477], ["O", 0.632, 0.0976, 0.9259], ["O", 0.0994, 0.0122, 0.8507], ["La", 0.0058, 0.6398, 0.9305], ["O", 0.3587, 0.454, 0.8496], ["La", 0.3821, 0.2987, 0.6667], ["La", 0.8085, 0.0424, 0.7005], ["Be", 0.6177, 0.9117, 0.8194], ["O", 0.5264, 0.2181, 0.884], ["O", 0.6279, 0.8907, 0.8963], ["La", 0.4704, 0.8847, 0.743], ["O", 0.0188, 0.0153, 0.9602], ["La", 0.6143, 0.4309, 0.861], ["La", 0.7971, 0.8955, 0.7771], ["La", 0.1508, 0.2908, 0.8772], ["O", 0.6359, 0.2864, 0.9614], ["O", 0.6044, 0.5236, 0.8151], ["O", 0.9866, 0.5261, 0.6324], ["O", 0.4318, 0.0615, 0.7667], ["Be", 0.1388, 0.3937, 0.695], ["O", 0.0675, 0.4965, 0.6959], ["Be", 0.308, 0.4931, 0.644], ["La", 0.3011, 0.0172, 0.8656], ["La", 0.6756, 0.6674, 0.9293], ["O", 0.121, 0.5235, 0.8499], ["O", 0.1658, 0.7208, 0.8899], ["O", 0.8677, 0.8851, 0.6786], ["La", 0.8551, 0.0393, 0.9337], ["O", 0.6499, 0.8453, 0.6322], ["La", 0.9734, 0.3469, 0.8168], ["Be", 0.2088, 0.6007, 0.882], ["O", 0.1803, 0.8386, 0.96], ["Be", 0.6433, 0.684, 0.8249], ["O", 0.6726, 0.8447, 0.9585], ["O", 0.6423, 0.098, 0.7202], ["Be", 0.0104, 0.9586, 0.6636], ["O", 0.6359, 0.3001, 0.6302], ["O", 0.2895, 0.1257, 0.9632], ["O", 0.8696, 0.8521, 0.9081], ["Be", 0.6967, 0.196, 0.9512], ["O", 0.572, 0.7651, 0.8062], ["La", 0.1787, 0.892, 0.7836], ["O", 0.0158, 0.2471, 0.6802], ["O", 0.2301, 0.8395, 0.8308], ["Be", 0.5818, 0.9233, 0.6461], ["Be", 0.2599, 0.0073, 0.705], ["O", 0.8304, 0.5679, 0.8862], ["O", 0.174, 0.3391, 0.6324], ["La", 0.1318, 0.5417, 0.7504], ["La", 0.5801, 0.1596, 0.8055], ["O", 0.574, 0.4919, 0.6919], ["La", 0.3195, 0.675, 0.8205], ["O", 0.1476, 0.47, 0.9024], ["O", 0.9344, 0.0224, 0.7364], ["O", 0.7237, 0.0441, 0.8034], ["La", 0.4478, 0.5482, 0.7245], ["O", 0.6029, 0.6975, 0.8584], ["O", 0.3273, 0.0075, 0.9184], ["O", 0.9848, 0.5668, 0.8027], ["O", 0.2, 0.4638, 0.7919], ["O", 0.3828, 0.6755, 0.8798], ["La", 0.7959, 0.5605, 0.7833], ["La", 0.9527, 0.8008, 0.7175], ["La", 0.3571, 0.3592, 0.8059], ["La", 0.2682, 0.7192, 0.6744], ["O", 0.4835, 0.4785, 0.9589], ["O", 0.8797, 0.2043, 0.6337], ["La", 0.459, 0.2725, 0.9282], ["Be", 0.9876, 0.669, 0.6443], ["O", 0.3449, 0.1156, 0.6338], ["La", 0.4385, 0.864, 0.9252], ["O", 0.1484, 0.8163, 0.6345]]}, "structure_after_r2scan": {"lattice_angstrom": [[9.567, 5.524, 0.0], [-9.567, 5.524, 0.0], [0.0, 0.0, 47.221]], "sites_fractional": [["Ga", 0.0002, 0.5049, 0.5943], ["Ga", 0.1659, 0.8313, 0.595], ["Ga", 0.0045, 0.0002, 0.5952], ["Ga", 0.1674, 0.3353, 0.5936], ["Ga", 0.3319, 0.6664, 0.5948], ["Ga", 0.3334, 0.162, 0.5945], ["Ga", 0.4929, 0.4986, 0.5944], ["Ga", 0.6647, 0.8391, 0.594], ["Ga", 0.5017, 0.0012, 0.5919], ["Ga", 0.6644, 0.3328, 0.5922], ["Ga", 0.8353, 0.6678, 0.5924], ["Ga", 0.8387, 0.1728, 0.595], ["N", 0.1674, 0.6684, 0.5807], ["N", 0.3318, 0.9971, 0.5802], ["N", 0.1693, 0.1682, 0.5811], ["N", 0.3315, 0.5014, 0.5798], ["N", 0.497, 0.8321, 0.5799], ["N", 0.4957, 0.3331, 0.5807], ["N", 0.6643, 0.6681, 0.582], ["N", 0.8378, 0.0036, 0.582], ["N", 0.6713, 0.1679, 0.5797], ["N", 0.8313, 0.4993, 0.5796], ["N", 0.0023, 0.8351, 0.58], ["N", 0.0026, 0.339, 0.5805], ["Ga", 0.167, 0.6672, 0.5395], ["Ga", 0.3325, 0.9992, 0.5391], ["Ga", 0.1672, 0.167, 0.5396], ["Ga", 0.3329, 0.5003, 0.5391], ["Ga", 0.499, 0.8325, 0.539], ["Ga", 0.4988, 0.3332, 0.5393], ["Ga", 0.666, 0.6667, 0.5397], ["Ga", 0.8346, 0.001, 0.5399], ["Ga", 0.668, 0.1669, 0.5389], ["Ga", 0.8335, 0.4998, 0.5388], ["Ga", 0.0011, 0.8342, 0.5391], ["Ga", 0.0004, 0.3344, 0.5394], ["N", 0.0, 0.5, 0.5256], ["N", 0.1667, 0.8333, 0.5256], ["N", 0.0, 0.0, 0.5256], ["N", 0.1667, 0.3333, 0.5256], ["N", 0.3333, 0.6667, 0.5256], ["N", 0.3333, 0.1667, 0.5256], ["N", 0.5, 0.5, 0.5256], ["N", 0.6667, 0.8333, 0.5256], ["N", 0.5, 0.0, 0.5256], ["N", 0.6667, 0.3333, 0.5256], ["N", 0.8333, 0.6667, 0.5256], ["N", 0.8333, 0.1667, 0.5256], ["Ga", 0.0, 0.5, 0.4842], ["Ga", 0.1667, 0.8333, 0.4842], ["Ga", 0.0, 0.0, 0.4842], ["Ga", 0.1667, 0.3333, 0.4842], ["Ga", 0.3333, 0.6667, 0.4842], ["Ga", 0.3333, 0.1667, 0.4842], ["Ga", 0.5, 0.5, 0.4842], ["Ga", 0.6667, 0.8333, 0.4842], ["Ga", 0.5, 0.0, 0.4842], ["Ga", 0.6667, 0.3333, 0.4842], ["Ga", 0.8333, 0.6667, 0.4842], ["Ga", 0.8333, 0.1667, 0.4842], ["N", 0.1667, 0.6667, 0.4706], ["N", 0.3333, 1.0, 0.4706], ["N", 0.1667, 0.1667, 0.4706], ["N", 0.3333, 0.5, 0.4706], ["N", 0.5, 0.8333, 0.4706], ["N", 0.5, 0.3333, 0.4706], ["N", 0.6667, 0.6667, 0.4706], ["N", 0.8333, 1.0, 0.4706], ["N", 0.6667, 0.1667, 0.4706], ["N", 0.8333, 0.5, 0.4706], ["N", 0.0, 0.8333, 0.4706], ["N", 1.0, 0.3333, 0.4706], ["Ga", 0.1667, 0.6667, 0.4292], ["Ga", 0.3333, 1.0, 0.4292], ["Ga", 0.1667, 0.1667, 0.4292], ["Ga", 0.3333, 0.5, 0.4292], ["Ga", 0.5, 0.8333, 0.4292], ["Ga", 0.5, 0.3333, 0.4292], ["Ga", 0.6667, 0.6667, 0.4292], ["Ga", 0.8333, 1.0, 0.4292], ["Ga", 0.6667, 0.1667, 0.4292], ["Ga", 0.8333, 0.5, 0.4292], ["Ga", 0.0, 0.8333, 0.4292], ["Ga", 1.0, 0.3333, 0.4292], ["N", 0.0, 0.5, 0.4156], ["N", 0.1667, 0.8333, 0.4156], ["N", 0.0, 0.0, 0.4156], ["N", 0.1667, 0.3333, 0.4156], ["N", 0.3333, 0.6667, 0.4156], ["N", 0.3333, 0.1667, 0.4156], ["N", 0.5, 0.5, 0.4156], ["N", 0.6667, 0.8333, 0.4156], ["N", 0.5, 0.0, 0.4156], ["N", 0.6667, 0.3333, 0.4156], ["N", 0.8333, 0.6667, 0.4156], ["N", 0.8333, 0.1667, 0.4156], ["Ga", 0.0, 0.5, 0.3742], ["Ga", 0.1667, 0.8333, 0.3742], ["Ga", 0.0, 0.0, 0.3742], ["Ga", 0.1667, 0.3333, 0.3742], ["Ga", 0.3333, 0.6667, 0.3742], ["Ga", 0.3333, 0.1667, 0.3742], ["Ga", 0.5, 0.5, 0.3742], ["Ga", 0.6667, 0.8333, 0.3742], ["Ga", 0.5, 0.0, 0.3742], ["Ga", 0.6667, 0.3333, 0.3742], ["Ga", 0.8333, 0.6667, 0.3742], ["Ga", 0.8333, 0.1667, 0.3742], ["N", 0.1667, 0.6667, 0.3606], ["N", 0.3333, 1.0, 0.3606], ["N", 0.1667, 0.1667, 0.3606], ["N", 0.3333, 0.5, 0.3606], ["N", 0.5, 0.8333, 0.3606], ["N", 0.5, 0.3333, 0.3606], ["N", 0.6667, 0.6667, 0.3606], ["N", 0.8333, 1.0, 0.3606], ["N", 0.6667, 0.1667, 0.3606], ["N", 0.8333, 0.5, 0.3606], ["N", 0.0, 0.8333, 0.3606], ["N", 1.0, 0.3333, 0.3606], ["H", 0.3333, 1.0, 0.339], ["H", 0.1667, 0.1667, 0.339], ["H", 0.3333, 0.5, 0.339], ["H", 0.5, 0.8333, 0.339], ["H", 0.6667, 0.6667, 0.339], ["H", 0.6667, 0.1667, 0.339], ["H", 0.8333, 0.5, 0.339], ["H", 0.0, 0.8333, 0.339], ["H", 1.0, 0.3333, 0.339], ["Ga", 0.0062, 0.4969, 0.0004], ["Ga", 0.1647, 0.8288, 0.9988], ["Ga", 0.0037, 0.0, 0.9988], ["Ga", 0.1624, 0.3264, 0.0028], ["Ga", 0.3344, 0.6719, 0.9982], ["Ga", 0.3282, 0.1631, 0.0019], ["Ga", 0.4988, 0.4971, 0.9975], ["Ga", 0.6712, 0.8324, 0.9972], ["Ga", 0.5021, 0.9999, 0.0084], ["Ga", 0.6687, 0.337, 0.0005], ["Ga", 0.8339, 0.6641, 0.9978], ["Ga", 0.8328, 0.168, 0.0011], ["N", 0.1704, 0.6691, 0.0139], ["N", 0.3322, 0.9966, 0.0139], ["N", 0.1651, 0.1615, 0.0159], ["N", 0.3332, 0.502, 0.0121], ["N", 0.5052, 0.8333, 0.0133], ["N", 0.4979, 0.3313, 0.0132], ["N", 0.6661, 0.6638, 0.0121], ["N", 0.8352, 0.9997, 0.0126], ["N", 0.6664, 0.169, 0.0152], ["N", 0.8376, 0.5002, 0.0133], ["N", 0.9998, 0.8316, 0.0126], ["N", 0.9981, 0.3294, 0.0152], ["Ga", 0.1674, 0.6672, 0.0547], ["Ga", 0.3308, 0.9991, 0.0558], ["Ga", 0.1654, 0.1655, 0.056], ["Ga", 0.3342, 0.5008, 0.054], ["Ga", 0.5009, 0.8306, 0.0553], ["Ga", 0.4998, 0.334, 0.0546], ["Ga", 0.6669, 0.666, 0.0537], ["Ga", 0.8339, 0.9995, 0.0541], ["Ga", 0.6687, 0.1691, 0.0563], ["Ga", 0.8347, 0.5011, 0.0545], ["Ga", 0.9994, 0.833, 0.054], ["Ga", 0.9998, 0.3332, 0.0557], ["N", 0.0, 0.5, 0.0686], ["N", 0.1667, 0.8333, 0.0686], ["N", 0.0, 0.0, 0.0686], ["N", 0.1667, 0.3333, 0.0686], ["N", 0.3333, 0.6667, 0.0686], ["N", 0.3333, 0.1667, 0.0686], ["N", 0.5, 0.5, 0.0686], ["N", 0.6667, 0.8333, 0.0686], ["N", 0.5, 0.0, 0.0686], ["N", 0.6667, 0.3333, 0.0686], ["N", 0.8333, 0.6667, 0.0686], ["N", 0.8333, 0.1667, 0.0686], ["Ga", 0.0, 0.5, 0.11], ["Ga", 0.1667, 0.8333, 0.11], ["Ga", 0.0, 0.0, 0.11], ["Ga", 0.1667, 0.3333, 0.11], ["Ga", 0.3333, 0.6667, 0.11], ["Ga", 0.3333, 0.1667, 0.11], ["Ga", 0.5, 0.5, 0.11], ["Ga", 0.6667, 0.8333, 0.11], ["Ga", 0.5, 0.0, 0.11], ["Ga", 0.6667, 0.3333, 0.11], ["Ga", 0.8333, 0.6667, 0.11], ["Ga", 0.8333, 0.1667, 0.11], ["N", 0.1667, 0.6667, 0.1236], ["N", 0.3333, 1.0, 0.1236], ["N", 0.1667, 0.1667, 0.1236], ["N", 0.3333, 0.5, 0.1236], ["N", 0.5, 0.8333, 0.1236], ["N", 0.5, 0.3333, 0.1236], ["N", 0.6667, 0.6667, 0.1236], ["N", 0.8333, 1.0, 0.1236], ["N", 0.6667, 0.1667, 0.1236], ["N", 0.8333, 0.5, 0.1236], ["N", 0.0, 0.8333, 0.1236], ["N", 1.0, 0.3333, 0.1236], ["Ga", 0.1667, 0.6667, 0.165], ["Ga", 0.3333, 1.0, 0.165], ["Ga", 0.1667, 0.1667, 0.165], ["Ga", 0.3333, 0.5, 0.165], ["Ga", 0.5, 0.8333, 0.165], ["Ga", 0.5, 0.3333, 0.165], ["Ga", 0.6667, 0.6667, 0.165], ["Ga", 0.8333, 1.0, 0.165], ["Ga", 0.6667, 0.1667, 0.165], ["Ga", 0.8333, 0.5, 0.165], ["Ga", 0.0, 0.8333, 0.165], ["Ga", 1.0, 0.3333, 0.165], ["N", 0.0, 0.5, 0.1786], ["N", 0.1667, 0.8333, 0.1786], ["N", 0.0, 0.0, 0.1786], ["N", 0.1667, 0.3333, 0.1786], ["N", 0.3333, 0.6667, 0.1786], ["N", 0.3333, 0.1667, 0.1786], ["N", 0.5, 0.5, 0.1786], ["N", 0.6667, 0.8333, 0.1786], ["N", 0.5, 0.0, 0.1786], ["N", 0.6667, 0.3333, 0.1786], ["N", 0.8333, 0.6667, 0.1786], ["N", 0.8333, 0.1667, 0.1786], ["Ga", 0.0, 0.5, 0.22], ["Ga", 0.1667, 0.8333, 0.22], ["Ga", 0.0, 0.0, 0.22], ["Ga", 0.1667, 0.3333, 0.22], ["Ga", 0.3333, 0.6667, 0.22], ["Ga", 0.3333, 0.1667, 0.22], ["Ga", 0.5, 0.5, 0.22], ["Ga", 0.6667, 0.8333, 0.22], ["Ga", 0.5, 0.0, 0.22], ["Ga", 0.6667, 0.3333, 0.22], ["Ga", 0.8333, 0.6667, 0.22], ["Ga", 0.8333, 0.1667, 0.22], ["N", 0.1667, 0.6667, 0.2336], ["N", 0.3333, 1.0, 0.2336], ["N", 0.1667, 0.1667, 0.2336], ["N", 0.3333, 0.5, 0.2336], ["N", 0.5, 0.8333, 0.2336], ["N", 0.5, 0.3333, 0.2336], ["N", 0.6667, 0.6667, 0.2336], ["N", 0.8333, 1.0, 0.2336], ["N", 0.6667, 0.1667, 0.2336], ["N", 0.8333, 0.5, 0.2336], ["N", 0.0, 0.8333, 0.2336], ["N", 1.0, 0.3333, 0.2336], ["H", 0.3333, 1.0, 0.2552], ["H", 0.1667, 0.1667, 0.2552], ["H", 0.3333, 0.5, 0.2552], ["H", 0.5, 0.8333, 0.2552], ["H", 0.6667, 0.6667, 0.2552], ["H", 0.6667, 0.1667, 0.2552], ["H", 0.8333, 0.5, 0.2552], ["H", 0.0, 0.8333, 0.2552], ["H", 1.0, 0.3333, 0.2552], ["La", 0.8263, 0.361, 0.6607], ["O", 0.6389, 0.8157, 0.7363], ["O", 0.8734, 0.1538, 0.889], ["O", 0.1452, 0.9894, 0.6782], ["La", 0.6802, 0.6805, 0.6566], ["O", 0.2541, 0.7716, 0.7783], ["O", 0.3918, 0.232, 0.8317], ["O", 0.155, 0.2902, 0.9653], ["O", 0.8351, 0.6501, 0.9592], ["O", 0.3599, 0.7022, 0.9595], ["La", 0.2793, 0.4796, 0.9383], ["Be", 0.981, 0.5828, 0.7026], ["O", 0.7778, 0.8022, 0.8193], ["O", 0.795, 0.1653, 0.9633], ["La", 0.66, 0.1442, 0.8818], ["O", 0.9604, 0.1884, 0.8268], ["Be", 0.0535, 0.1209, 0.8215], ["O", 0.4626, 0.4981, 0.6336], ["Be", 0.519, 0.1517, 0.643], ["O", 0.9074, 0.8, 0.7671], ["O", 0.155, 0.9597, 0.7349], ["O", 0.3558, 0.9575, 0.7024], ["O", 0.4596, 0.5111, 0.8984], ["Be", 0.517, 0.0452, 0.6921], ["O", 0.1823, 0.3965, 0.7283], ["Be", 0.2179, 0.9796, 0.9466], ["O", 0.3345, 0.1971, 0.711], ["O", 0.528, 0.9327, 0.8436], ["O", 0.1276, 0.1264, 0.7931], ["O", 0.9357, 0.5921, 0.7327], ["La", 0.1672, 0.1907, 0.7431], ["O", 0.5511, 0.9234, 0.678], ["Be", 0.4197, 0.5847, 0.872], ["O", 0.2959, 0.489, 0.6786], ["La", 0.5523, 0.2708, 0.7351], ["La", 0.9735, 0.678, 0.8579], ["O", 0.0491, 0.4965, 0.9636], ["O", 0.326, 0.6973, 0.7236], ["O", 0.958, 0.6589, 0.6782], ["Be", 0.5091, 0.8153, 0.8691], ["O", 0.0527, 0.0098, 0.633], ["O", 0.5533, 0.1865, 0.6756], ["O", 0.4513, 0.4167, 0.7582], ["Be", 0.1582, 0.1665, 0.9495], ["O", 0.7214, 0.3127, 0.8428], ["O", 0.3219, 0.6456, 0.6337], ["La", 0.8104, 0.9357, 0.861], ["O", 0.1867, 0.2174, 0.9163], ["O", 0.8492, 0.6744, 0.6311], ["O", 0.5197, 0.0153, 0.6308], ["Be", 0.1861, 0.9843, 0.6446], ["O", 0.7, 0.3435, 0.7777], ["Be", 0.027, 0.2645, 0.6484], ["O", 0.5753, 0.1061, 0.9296], ["O", 0.069, 0.0608, 0.8506], ["La", 0.982, 0.5969, 0.933], ["O", 0.3207, 0.4688, 0.8487], ["La", 0.39, 0.3062, 0.6675], ["La", 0.7878, 0.0402, 0.7012], ["Be", 0.5653, 0.9025, 0.8138], ["O", 0.4933, 0.2238, 0.8845], ["O", 0.5898, 0.9078, 0.8954], ["La", 0.4562, 0.9081, 0.748], ["O", 0.0255, 0.0184, 0.9597], ["La", 0.5741, 0.4358, 0.8618], ["La", 0.7829, 0.9227, 0.7758], ["La", 0.1099, 0.2992, 0.8758], ["O", 0.6609, 0.3156, 0.9621], ["O", 0.5795, 0.5378, 0.8172], ["O", 0.9866, 0.5339, 0.6327], ["O", 0.4152, 0.0938, 0.7671], ["Be", 0.1368, 0.4097, 0.6955], ["O", 0.0693, 0.5157, 0.6963], ["Be", 0.3074, 0.5015, 0.6447], ["La", 0.2585, 0.0503, 0.868], ["La", 0.6802, 0.6637, 0.9265], ["O", 0.0781, 0.5321, 0.8529], ["O", 0.1328, 0.7203, 0.8943], ["O", 0.8636, 0.8955, 0.6785], ["La", 0.8572, 0.0354, 0.9336], ["O", 0.6462, 0.8513, 0.6327], ["La", 0.9257, 0.3751, 0.8158], ["Be", 0.1736, 0.6049, 0.8831], ["O", 0.1763, 0.8363, 0.9596], ["Be", 0.6077, 0.6964, 0.8246], ["O", 0.6881, 0.8364, 0.9585], ["O", 0.6289, 0.1066, 0.7207], ["Be", 0.0069, 0.9684, 0.6637], ["O", 0.6385, 0.3062, 0.6305], ["O", 0.2863, 0.1285, 0.9633], ["O", 0.8486, 0.8615, 0.9011], ["Be", 0.6817, 0.1942, 0.9525], ["O", 0.5203, 0.7515, 0.8044], ["La", 0.1428, 0.9025, 0.7868], ["O", 0.009, 0.2653, 0.6808], ["O", 0.1935, 0.8636, 0.8352], ["Be", 0.5755, 0.9286, 0.646], ["Be", 0.2536, 0.0212, 0.7063], ["O", 0.7841, 0.5552, 0.8922], ["O", 0.1729, 0.3468, 0.6331], ["La", 0.1251, 0.5583, 0.7501], ["La", 0.5447, 0.1676, 0.8081], ["O", 0.5772, 0.505, 0.6926], ["La", 0.2797, 0.6819, 0.8234], ["O", 0.1281, 0.4807, 0.9048], ["O", 0.9292, 0.0455, 0.7365], ["O", 0.6351, 0.0179, 0.7912], ["La", 0.4505, 0.5711, 0.7239], ["O", 0.5699, 0.7113, 0.8579], ["O", 0.2869, 0.0071, 0.9171], ["O", 0.946, 0.605, 0.8095], ["O", 0.1615, 0.4759, 0.7942], ["O", 0.3488, 0.6905, 0.878], ["La", 0.759, 0.5775, 0.7848], ["La", 0.9439, 0.8116, 0.7183], ["La", 0.3394, 0.3852, 0.8045], ["La", 0.2743, 0.7354, 0.6752], ["O", 0.4906, 0.4782, 0.9586], ["O", 0.8781, 0.2104, 0.6337], ["La", 0.4637, 0.2621, 0.9312], ["Be", 0.9866, 0.6778, 0.6444], ["O", 0.3429, 0.123, 0.6337], ["La", 0.3837, 0.8559, 0.9233], ["O", 0.1483, 0.8248, 0.6351]]}, "definitions": "The barrier for holes is the channel's valence edge less the insulator's, and that for electrons is the insulator's conduction edge less the channel's. By our own rule, the glass's valence edge passes over one filled level for every 20 anions, which in oxides usually puts it 0.2 to 0.7 eV under the highest, and with nitrogen can put it further. Its conduction edge passes over up to as many empty levels that are spread over fewer than ten atoms.", "run_times": ["r²SCAN and HSE06 on the channel's crystal (4 atoms): 11 s on 16 vCPUs (Intel Xeon).", "melt, quench and vibrations of the glass with PET-MAD, 6 runs (108 atoms): 2,262 to 2,686 s each on 4 vCPUs (AMD EPYC).", "r²SCAN relaxation of the glass in the DFT code, 6 runs (108 atoms): 210 to 685 s each on 16 vCPUs (AMD EPYC, Intel Xeon).", "levels of the glass in the DFT code, once with HSE06 and twice with dielectric-dependent PBE0, 6 runs (108 atoms): 259 to 440 s each on 16 vCPUs (AMD EPYC, Intel Xeon).", "melt and quench of the insulator on the channel with PET-MAD, 10 runs (292 atoms): 584 to 3,236 s each on 16 vCPUs (AMD EPYC, Intel Xeon).", "r²SCAN relaxation of the stack in the DFT code, 10 runs (382 atoms): 507 to 2,260 s each on 16 vCPUs (Intel Xeon)."]}